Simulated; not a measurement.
{"formula": "MgGa2S4", "space_group": "R-3m", "property": "lattice thermal conductivity", "of": {"temperature_K": 600}, "method": {"name": "the phonons' Boltzmann equation with three-phonon, four-phonon and isotope scattering, and wave-like tunnelling between branches, on forces from r²SCAN+rVV10", "program": "The DFT code, phono3py 4.13 and FourPhonon 1.3, with our own scripts for the force constants", "known_error": "In our test of r²SCAN+rVV10 near 300 K on 14 crystals of layers or chains, and none of molecules, it was typically a factor of 1.4 from the measured value, and mostly too high."}, "notes": ["The crystal is taken as perfectly ordered, and any mixing of its elements on one kind of site, as in a solid solution, would usually lower the conductivity, and greatly if their masses differ widely.", "The conductivity is a mean over directions, for the perfect lattice as it is at 0 K, whether or not that survives to this temperature.", "The force constants were fitted to the forces in 114 randomly displaced supercells, with Born charges found by perturbation theory with r²SCAN.", "Across weak bonds the value is the least sure: in three layered crystals, other random supercells moved it by 11 to 24%, and the ratio of the best direction to the worst by up to 37%.", "The strongest bonds set the cubic forces' share, which says little of a loosely held atom.", "The carriers' medians are weighted by the heat that each mode carries, and that of the free path needn't be the product of the other two. These medians follow whichever modes still carry the heat, so more scattering can raise them.", "The carriers' speed along a direction is only its part that way, and the figures that name no direction are of the mean.", "Branches are counted from the lowest at each wavevector.", "The phonons' mesh has 1,521 wavevectors, and a listed mode's share of the heat is that of all its equivalent wavevectors together. The modes nearest Γ also stand for the longer waves that the mesh misses, so their shares, and those of the lowest frequencies, depend on the mesh. The four-phonon rates are sampled at random, so the lifetime and share of a mode that is scattered mostly that way can be far off.", "Tunnelling between branches is in the conductivity, and is left out of the shares of the heat and of the medians.", "An element's sites are numbered in the order in which the structure lists them.", "Wavevectors q are in the reciprocal axes of the conventional cell.", "The remaining notes are on the crystal's structure and ground state.", "The gap in r²SCAN+rVV10 is typically 20 to 30% too narrow, by our tests."], "structure": {"cell": {"a": 3.695, "c": 36.666}, "sites": [["Mg", "3a", 0, 0, 0], ["Ga", "6c", 0, 0, 0.2369], ["S", "6c", 0, 0, 0.1234], ["S", "6c", 0, 0, 0.2963]], "relaxed_in": "r²SCAN+rVV10", "starting_structure": "a calculated one from the Alexandria database"}, "values": {"conductivity_W_per_m_K": 7.2, "conductivity_by_axis_W_per_m_K": {"a": 10, "b": 10, "c": 1.5}, "isotopically_pure_conductivity_W_per_m_K": 7.3, "conductivity_in_100_nm_grains_W_per_m_K": 5.1, "conductivity_by_axis_within_one_100_nm_grain_W_per_m_K": {"a": 7.3, "b": 7.3, "c": 0.71}, "frequency_below_which_heat_is_carried_in_100_nm_grains_cm-1": {"50%": 87, "90%": 141}, "percent_of_heat_by_the_lowest_three_branches_in_100_nm_grains": 51, "lattice_thermal_diffusivity_mm2_per_s": 3.7, "isochoric_heat_capacity_MJ_per_m3_K": 1.94, "heat_carriers": {"median_free_path_nm": 27, "median_speed_km_per_s": 2.7, "median_lifetime_ps": 8.5, "percent_of_heat_capacity_that_carries_half_the_heat": 2.3}, "heat_carriers_along_the_best_direction": {"median_speed_km_per_s": 2.3, "median_lifetime_ps": 8.3, "percent_of_heat_capacity_that_carries_half_the_heat": 1.8}, "heat_carriers_along_the_worst_direction": {"median_speed_km_per_s": 1.9, "median_lifetime_ps": 68, "percent_of_heat_capacity_that_carries_half_the_heat": 0.04}, "frequency_below_which_heat_is_carried_cm-1": {"50%": 77, "90%": 133}, "percent_of_heat_by_frequency_cm-1": {"0 to 20": 5, "20 to 40": 12, "40 to 60": 21, "60 to 80": 15, "80 to 100": 19, "100 to 120": 14, "120 to 140": 6, "140 to 160": 3, "over 160": 5}, "percent_of_heat_by_branch": {"1": 19, "2": 19, "3": 19, "4": 12, "5": 7, "6": 9, "7 to 21": 14}, "modes_that_carry_the_most_heat": [{"branch": 3, "at": "q = (1/13, 0, 0)", "equivalent_wavevectors": 6, "frequency_cm-1": 47, "speed_km_per_s": 5.6, "lifetime_ps": 22, "percent_of_heat": 2.5}, {"branch": 3, "at": "q = (1/13, 0, 1/3)", "equivalent_wavevectors": 6, "frequency_cm-1": 47, "speed_km_per_s": 5.6, "lifetime_ps": 21, "percent_of_heat": 2.1}, {"branch": 3, "at": "q = (0, 1/13, 1/3)", "equivalent_wavevectors": 6, "frequency_cm-1": 48, "speed_km_per_s": 5.5, "lifetime_ps": 20, "percent_of_heat": 2.0}, {"branch": 1, "at": "q = (1/13, 0, 0)", "equivalent_wavevectors": 6, "frequency_cm-1": 18, "speed_km_per_s": 2.7, "lifetime_ps": 51, "percent_of_heat": 1.6}, {"branch": 3, "at": "q = (1/13, 0, 2/3)", "equivalent_wavevectors": 6, "frequency_cm-1": 49, "speed_km_per_s": 5.3, "lifetime_ps": 19, "percent_of_heat": 1.4}, {"branch": 2, "at": "q = (1/13, 0, 0)", "equivalent_wavevectors": 6, "frequency_cm-1": 26, "speed_km_per_s": 3.1, "lifetime_ps": 37, "percent_of_heat": 1.3}, {"branch": 3, "at": "q = (0, 1/13, 2/3)", "equivalent_wavevectors": 6, "frequency_cm-1": 49, "speed_km_per_s": 5.2, "lifetime_ps": 17, "percent_of_heat": 1.2}, {"branch": 2, "at": "q = (1/13, 0, 1/3)", "equivalent_wavevectors": 6, "frequency_cm-1": 28, "speed_km_per_s": 3.1, "lifetime_ps": 39, "percent_of_heat": 1.2}], "heat_capacity_weighted_anharmonic_linewidth_percent_of_frequency": 2.5, "cubic_forces_at_classical_thermal_displacements_percent_of_harmonic": 25, "four_phonon_percent_of_heat_carrying_phonons_scattering": 16, "tunnelling_percent_of_conductivity": 3}, "ground_state": {"method": "r²SCAN+rVV10", "program": "dft", "energy_above_hull_meV_per_atom": 10, "magnetic_order": "none"}, "notes_on_the_results": {"notes": ["The conductivity would be 22% higher without four-phonon scattering, and 7% lower in the relaxation-time approximation.", "Our own correction for the longest sound waves, which phono3py's mesh samples poorly, gives 6% of the conductivity.", "The grains' walls are taken to scatter every phonon. The conductivity in grains includes 0.21 W/(m K) of tunnelling, which was calculated again with the walls' scattering added to the modes' widths. The values by axis within one grain include tunnelling.", "By the fitted force constants, the lowest optical mode at Γ is 46 cm⁻¹, moving the atoms mostly perpendicular to c, with 71% of its kinetic energy on Ga and 29% on S (29% on S1); and the lowest mode of the waves that double the cell, at q = (0, 0, 3/2), is 21 cm⁻¹, moving the atoms mostly perpendicular to c, with 45% of its kinetic energy on S (25% on S2 and 20% on S1) and 45% on Ga. Under 40 cm⁻¹ the fit can be off by tens of cm⁻¹, and can hide a weak instability. A mode can be low because its atoms are heavy, so these shares needn't show which atom is held most loosely.", "A separate calculation of its harmonic spectrum, by frozen waves, found no imaginary mode at its own wavevectors.", "The remaining notes are on the crystal's structure and ground state.", "The crystal lies 10 meV per atom above another structure of this formula, one from the Materials Project in space group C2/c."]}, "run_times": {"this_property": ["Drawing of randomly displaced supercells: 1 s on 4 vCPUs (AMD EPYC).", "r²SCAN+rVV10 single point, 92 runs: from 5 s (28 atoms, 15 k-points) to 15 s (28 atoms, 20 k-points) on 16 vCPUs, summing to 13 min.", "r²SCAN+rVV10 single point, 26 runs (21 atoms): from 12 s to 18 s (both of those: 18 k-points) on 4 vCPUs, summing to 6.4 min.", "r²SCAN DFPT permittivity and Born charges with their ground state (7 atoms, 121 k-points, further k-points of its own for the field's response): 43 s on 4 vCPUs (AMD EPYC).", "phono3py and FourPhonon, phonon Boltzmann transport with three-phonon scattering and randomly sampled four-phonon processes, after a fit of force constants to given forces (7 atoms, 1,521 three-phonon q-points): 3.9 min on 16 vCPUs (AMD EPYC).", "Together these used 4.9 vCPU-hours."]}}